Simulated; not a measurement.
{"series": "A molecule parts over two of the surface's atoms (the proton's relay: none; the surface: amorphous InGaZnO₄ with 6.9 OH per nm²; the atoms to which its halves are drawn: In and O)", "what_changes": "the etchant", "about": "These values are gathered from the members' own records, and the series may have further members that aren't given here. A pair of members is compared in the methods that have both. The methods disagree on it if two put it in opposite orders, each by more than any stated margin, and it's otherwise too close to tell if one is within that margin. Signs are counted likewise. A percentage is null where the mean size is within the margin. Agreement between methods doesn't show that they're right.", "quantities": [{"quantity": "the largest rise on the whole way from the reactants to the products, any desorption included, in eV", "methods_and_checks": ["Plane-wave PAW DFT on slabs in the DFT code, with no zero-point terms. A learned potential proposed the structures, r²SCAN+rVV10 converged them, and any other method is a single point on those. This sort of step hasn't been checked against measurements. Where 17 saddles from the same search were set against experiments, mostly for small molecules on silicon and metals, r²SCAN+rVV10's energy from the gas was off by 0.38 eV on average (70% of their mean size), and too low in 16. RPBE has no dispersion term, so can put a state that dispersion binds, as it does a large adsorbed molecule, far too high. The methods' agreement is therefore also counted without it."]}, {"quantity": "the reaction energy, in eV"}, {"quantity": "the adsorption energy, in eV", "methods_and_checks": ["Plane-wave PAW DFT on slabs in the DFT code, with no zero-point terms. A learned potential proposed the structures, r²SCAN+rVV10 converged them, and any other method is a single point on those. This sort of step hasn't been checked against measurements. Where 17 saddles from the same search were set against experiments, mostly for small molecules on silicon and metals, r²SCAN+rVV10's energy from the gas was off by 0.38 eV on average (70% of their mean size), and too low in 16. RPBE has no dispersion term, so can put a state that dispersion binds, as it does a large adsorbed molecule, far too high. The methods' agreement is therefore also counted without it."], "agreement": {"margin": 0.03, "all methods but RPBE": {"on_each_pair's_order": {"agree": 1, "disagree": 0}}, "all methods": {"on_each_pair's_order": {"agree": 1, "disagree": 0}}, "HSE06-D3(BJ) against r²SCAN+rVV10": {"on_each_pair's_order": {"agree": 1, "disagree": 0}, "mean_difference": 0.015, "mean_absolute_difference_as_percent_of_the_mean_size": 2.1}, "rev-vdW-DF2 against r²SCAN+rVV10": {"on_each_pair's_order": {"agree": 1, "disagree": 0}, "mean_difference": 0.045, "mean_absolute_difference_as_percent_of_the_mean_size": 6.2}, "ωB97M-V against r²SCAN+rVV10": {"on_each_pair's_order": {"agree": 1, "disagree": 0}, "mean_difference": 0.12, "mean_absolute_difference_as_percent_of_the_mean_size": 16.6}, "RPBE against r²SCAN+rVV10": {"on_each_pair's_order": {"agree": 1, "disagree": 0}, "mean_difference": 0.37, "mean_absolute_difference_as_percent_of_the_mean_size": 51.0}}}]}